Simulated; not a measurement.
{"formula": "Na5MoO4N", "space_group": "Cmcm", "property": "band gap under pressure", "method": {"name": "r²SCAN, from cells of slightly less and more volume with the shape and atoms relaxed, at 0 K", "program": "dft", "known_error": "In our tests of r²SCAN on nine mostly stiff crystals without moments, the gap's dE/d ln V was on average 1.0 eV from the measured one and its dE/dP 7 meV per GPa, though a soft crystal's error per GPa can be many times that."}, "notes": ["The remaining notes are on the crystal's structure and ground state.", "The gap in r²SCAN is typically 20 to 30% too narrow, by our tests."], "values": {"gap_slope_with_pressure_meV_per_GPa": 19.2, "gap_slope_with_log_volume_eV": -1.22, "least_direct_gap_slope_with_log_volume_eV": -1.31, "hydrostatic_bulk_modulus_GPa": 63.8}, "structure": {"cell": {"a": 9.766, "b": 5.772, "c": 10.647}, "sites": [["Na", "4a", 0, 0, 0], ["Na", "8e", 0.3095, 0, 0], ["Na", "8g", 0.1883, 0.142, 0.25], ["Mo", "4c", 0, 0.7082, 0.25], ["O", "16h", 0.1376, 0.1958, 0.6274], ["N", "4c", 0, 0.4069, 0.25]], "relaxed_in": "r²SCAN", "starting_structure": "a calculated one from the Materials Project"}, "ground_state": {"method": "r²SCAN", "program": "dft", "energy_above_hull_meV_per_atom": 0, "band_gap_eV": 2.96, "magnetic_order": "none"}, "notes_on_the_results": {"notes": ["With 2% less and more volume (steps of 0.02 in ln V), and the shape and atoms relaxed, the pressure changes by +1.34 and −1.22 GPa, which is a bulk modulus of 63.8 GPa. Each 1% of volume changes a by 0.32%, b by 0.34% and c by 0.35%.", "The r²SCAN gap changes by +25 meV when squeezed and by −24 meV when stretched, so dE/d ln V is −1.22 eV and dE/dP is 19.2 meV per GPa.", "The least direct gap changes by +27 meV when squeezed and by −26 meV when stretched, so its dE/d ln V is −1.31 eV and its dE/dP is 20.5 meV per GPa."]}, "run_times": {"this_property": ["r²SCAN relaxation in a fixed cell, 6 runs (22 atoms, 144 k-points): from 10 s (3 steps) to 23 s (5 steps) on 16 vCPUs (AMD EPYC), summing to 96 s.", "r²SCAN single point with band energies, 3 runs (22 atoms, 32 k-points, bands at 52 k-points): 9 to 10 s each on 16 vCPUs (AMD EPYC), summing to 29 s.", "Together these used 33 vCPU-minutes."]}}